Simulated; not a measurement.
{"formula": "MgCd2Br6", "space_group": "C2/m", "property": "effective masses", "method": {"name": "r²SCAN+rVV10 without spin–orbit coupling or phonons, as the bare bands' conductivity masses, averaged over each edge's carriers at 300 K", "program": "The DFT code and BoltzTraP2 26.3.1", "known_error": "In our tests against HSE06 with spin–orbit coupling, r²SCAN's mean masses were 8% off for the electrons of 12 semiconductors and 13% off for the holes of nine, which were mostly too light."}, "notes": ["A carrier's mass is the harmonic mean over directions.", "The distance to the next band is the least at one k-point, among the states within 0.1 eV of the edge.", "Coordinates of k are in the reciprocal axes of the conventional cell.", "The remaining notes are on the crystal's structure and ground state.", "The gap of a halide in r²SCAN+rVV10 is typically 25 to 35% too narrow, by our tests."], "values": {"electron_mass_mₑ": 0.34, "electron_masses_by_direction_mₑ": {"at 8° from the normal to the ab plane": 0.31, "along b": 0.32, "at 8° from a": 0.4}, "electron_mass_within_layers_mₑ": 0.33, "electron_density_of_states_mass_mₑ": 0.33, "effective_density_of_conduction_states_at_300_K_per_cm3": 4.8e+18, "conduction_bottom_at": "Γ", "distance_to_the_next_conduction_band_eV": 0.77, "hole_mass_mₑ": 1.6, "hole_masses_by_direction_mₑ": {"at 13° from a": 1.2, "at 13° from the normal to the ab plane": 2.0, "along b": 2.0}, "hole_mass_within_layers_mₑ": 1.9, "hole_density_of_states_mass_mₑ": 4.9, "effective_density_of_valence_states_at_300_K_per_cm3": 2.7e+20, "valence_top_at": "near k = (1.12, 0.17, −0.34)", "distance_to_the_next_valence_band_eV": 0.0}, "structure": {"cell": {"a": 16.945, "b": 3.927, "c": 7.78, "beta": 102.07}, "sites": [["Mg", "2a", 0, 0, 0], ["Cd", "4i", 0.3342, 0, 0.6683], ["Br", "4i", 0.1619, 0, 0.0786], ["Br", "4i", 0.1664, 0, 0.5833], ["Br", "4i", 0.5016, 0, 0.7631]], "relaxed_in": "r²SCAN+rVV10", "starting_structure": "a calculated one from the Alexandria database"}, "ground_state": {"method": "r²SCAN+rVV10", "program": "dft", "energy_above_hull_meV_per_atom": 5, "magnetic_order": "none"}, "run_times": {"this_property": ["r²SCAN+rVV10 single point with band energies, 5 runs (9 atoms, 36 k-points): from 7 s (bands at 69 k-points) to 18 s (bands at 283 k-points) on 16 vCPUs (Intel Xeon), summing to 61 s.", "r²SCAN+rVV10 single point with band energies (9 atoms, 36 k-points, bands at 1 k-point): 8 s on 4 vCPUs (Intel Xeon).", "BoltzTraP2, band interpolation and Boltzmann transport (9 atoms, 7 bands, 571 irreducible k-points): 6 s on 4 vCPUs (AMD EPYC).", "Together these used 17 vCPU-minutes."]}}